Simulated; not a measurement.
{"formula": "CuZn2AsO6", "space_group": "C2/c", "property": "refractive index and optical absorption", "method": {"name": "r²SCAN by independent particles, moved to HSE06's gap, without excitons, local fields, phonons or spin–orbit coupling", "program": "dft"}, "notes": ["The onsets share the error of HSE06's gap. In our one test on a compound with trivalent Cu, Ag or Au, the mixed-valent AgO, HSE06's gap was a few tenths of an eV narrower than the measured one, though it often overstates other metals' gaps between d levels.", "Coordinates of k are in the reciprocal axes of the conventional cell.", "The remaining notes are on the crystal's structure and ground state.", "The gap of an oxide of Zn, Cd, In or tetravalent Sn in r²SCAN is often half the real one."], "caution": "Some of these results are doubtful; see the notes after them.", "values": {"refractive_index_at_long_wavelengths": 2.25, "electronic_permittivity": 5.05, "refractive_index_at_589_nm": 2.49, "refractive_index_at_589_nm_by_polarisation": {"at 33° from a": 2.14, "at 30° from c": 2.53, "along b": 2.76}, "birefringence_at_long_wavelengths": 0.467, "birefringence_at_589_nm": 0.614, "abbe_number": null, "onset_of_direct_absorption_at_1_per_μm_eV": 2.45, "onset_above_band_gap_eV": 0.11, "onset_of_direct_absorption_at_10_per_μm_eV": 2.54, "direct_absorption_at_589_nm_per_μm": 0, "efficiency_of_an_ideal_solar_cell_0.5_μm_thick_by_direct_absorption_percent": 11.6}, "structure": {"cell": {"a": 9.384, "b": 8.365, "c": 5.327, "beta": 92.25}, "sites": [["Cu", "4e", 0, 0.0856, 0.25], ["Zn", "8f", 0.1814, 0.4002, 0.2879], ["As", "4e", 0, 0.7456, 0.25], ["O", "8f", 0.0942, 0.2402, 0.0693], ["O", "8f", 0.1113, 0.0844, 0.6441], ["O", "8f", 0.1281, 0.3919, 0.6427]], "relaxed_in": "r²SCAN", "starting_structure": "a calculated one from the Alexandria database"}, "ground_state": {"method": "r²SCAN", "program": "dft", "energy_above_hull_meV_per_atom": 49, "magnetic_order": "none"}, "notes_on_the_results": {"notes": ["The shift to HSE06's gap, of 1.59 eV, is probably set by d or f levels. It would then be false for the other transitions, and this spectrum far from the real one.", "Every transition is moved up by 1.59 eV, which makes the least direct gap 2.44 eV, as in HSE06. The band gap in HSE06 is 2.35 eV, and without phonons nothing is absorbed between the two.", "The transition across r²SCAN's least direct gap, at a point near k = (0.24, 0.44, −0.03), is forbidden or nearly so: its Kane energy 2|p|²/m is under 0.01 eV. No transition at that point up to 3.0 eV higher has a mean Kane energy of 1 eV.", "The polarisations' onsets lie close together: their spread, from where one reaches 1 per μm to where all do, is 0.05 eV.", "Up to 9 eV, the mean ε₂, smoothed by 0.1 eV, has peaks of 2.9 at 2.7 eV, 7.5 at 3.5 eV and 3.3 at 5.4 eV.", "The mean index rises by 0.5100 from 656 to 486 nm, for an Abbe number of 2.9, which doesn't count, since the crystal absorbs at or near those wavelengths.", "Sunlight (AM1.5G) offers 8.2 mA/cm² above the band gap of 2.35 eV, of which a film 500 nm thick on a mirror, with no reflection at its front, absorbs 6.2 by direct transitions. With only the radiative loss of a perfect absorber with that gap, a film's efficiency would be 11.6%. That is as uncertain as the absorption near the edge.", "The shift exceeds the gap that it corrects, so the strength of the absorption near the edge is uncertain.", "If this gap lies between the filled and the empty d levels of Cu, HSE06 may overstate it, since in pyrite it sets such levels over 1 eV farther apart than GW does (Zhang and Jiang, 2021, Front. Chem. 9, 747972). The onsets would then be too high, and the index too low.", "In hindsight, the test on AgO probably shows no error of HSE06's."], "on_the_method": {"known_error": "In our test on pyrite, in which so large a shift was set by d levels, this method put the edge of absorption over 1 eV too high."}}, "run_times": {"this_property": ["HSE06 single point with band energies (20 atoms, 80 k-points, bands at 6 k-points): 46 s on 16 vCPUs (AMD EPYC).", "r²SCAN single point with independent-particle optics (20 atoms, 180 k-points, 45-point k-mesh for the optics, 145 bands, k·p interpolation between the k-points): 34 s on 16 vCPUs (AMD EPYC).", "r²SCAN single point with independent-particle optics (20 atoms, 180 k-points, 1 k-point for the optics, 25 empty bands): 18 s on 16 vCPUs (AMD EPYC).", "Together these used 26 vCPU-minutes."]}}